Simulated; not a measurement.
{"formula": "SnP2N4", "space_group": "Cmm2", "property": "surface energy and band edges", "of": {"face": "(1 0 0)", "termination": "half a plane of Sn4N4, with 4 P at 1.48 Å beneath it as cut"}, "method": {"name": "r²SCAN on a slab, with HSE06 for the band edges that are marked so", "program": "dft", "known_error": "In our tests on ten faces, ionisation energies were on average 0.4 eV off in HSE06 and 0.8 in r²SCAN, and up to 1.1 and 1.7 too low (MgO), and seven faces' affinities 0.3 and 0.4 eV off on average, and up to 0.9 and 1.2; the surface energy is untested."}, "notes": ["The band edges are the crystal's own, and leave out the face's states in the gap.", "The cut leaves half of one plane on each side, and a face that ends in a whole plane can have very different values.", "The slab is bare and stoichiometric. A learned potential (PET-OMat) chose its cut and starting positions, from which r²SCAN relaxed it, with its middle held. A reconstruction may have been missed.", "The values leave out spin–orbit coupling.", "The remaining notes are on the crystal's structure and ground state.", "The gap in r²SCAN is typically 20 to 30% too narrow, by our tests."], "caution": "Some of these results are doubtful; see the notes after them.", "values": {"surface_energy_J_per_m2": 1.32, "ionisation_energy_eV": 5.7, "electron_affinity_eV": 2.4, "ionisation_energy_hse06_eV": 5.96, "electron_affinity_hse06_eV": 2.13, "gap_at_face_eV": 2.58, "empty_surface_states_below_conduction_bottom_eV": 0.72, "tensile_surface_stress_averaged_over_directions_N_per_m": 0.4, "outer_atoms_move_out_from_slab_middle_A": {"Sn": 0.5, "N": 0.04}}, "structure": {"cell": {"a": 11.743, "b": 11.845, "c": 8.249}, "sites": [["Sn", "4d", 0.1478, 0, 0], ["Sn", "4e", 0, 0.1492, 0.2921], ["Sn", "4e", 0, 0.349, 0.7813], ["P", "4c", 0.25, 0.25, 0.3981], ["P", "4c", 0.25, 0.25, 0.8948], ["P", "8f", 0.124, 0.3778, 0.1465], ["P", "8f", 0.1284, 0.1237, 0.6404], ["N", "4d", 0.1421, 0, 0.7278], ["N", "4d", 0.3571, 0, 0.2188], ["N", "4e", 0, 0.1443, 0.5646], ["N", "4e", 0, 0.3536, 0.0592], ["N", "8f", 0.1364, 0.2158, 0.7915], ["N", "8f", 0.1377, 0.2791, 0.2833], ["N", "8f", 0.2168, 0.1399, 0.4991], ["N", "8f", 0.2179, 0.3633, 0.9974]], "relaxed_in": "r²SCAN", "starting_structure": "a calculated one from the Open Quantum Materials Database", "slab": {"atoms": 126, "thickness_A": 17.6, "surface_cell": {"a": 8.25, "b": 11.85, "gamma": 90.0}}}, "ground_state": {"method": "r²SCAN", "program": "dft", "energy_above_hull_meV_per_atom": 0, "magnetic_order": "none"}, "notes_on_the_results": {"notes": ["Relaxing moves Sn atoms by up to 1.1 Å, so the values are of a face that has rearranged, and may no longer end as it was cut.", "The cut breaks 4.1 P–N (1.65 Å) and 4.1 Sn–N (2.23 to 2.25 Å) bonds per nm², for the two new faces together.", "Another cut of this face, which the learned potential puts about as low or lower, wasn't calculated to the end or failed a check."]}, "run_times": {"this_property": ["The learned potential PET-OMat, first guess at the structure, which DFT may not use (42 atoms): 15 s on 4 vCPUs (AMD EPYC).", "The learned potential PET-OMat, screening and relaxations of candidate slabs, 4 runs (at most 128 atoms): from 1.9 min (1 face) to 10 min (12 faces) on 16 vCPUs, summing to 18 min.", "r²SCAN single point, 23 runs: from 24 s (84 atoms, 4 k-points, cell with vacuum) to 4.9 min (126 atoms, 35 k-points, cell with vacuum) on 16 vCPUs, summing to 40 min.", "r²SCAN single point, 4 runs (42 atoms): from 35 s (3×3×3 k-mesh) to 48 s (30 k-points) on 4 vCPUs (Intel Xeon), summing to 2.6 min.", "r²SCAN relaxation in a fixed cell, 6 runs (cell with vacuum): from 21 s (84 atoms, 4 k-points, 6 steps) to 91 s (84 atoms, 4 k-points, 11 steps) on 16 vCPUs, summing to 5.5 min.", "r²SCAN single point with band energies, 3 runs (126 atoms, cell with vacuum): from 2.6 min (6 k-points, bands at 14 k-points) to 3.5 min (9 k-points, bands at 20 k-points) on 16 vCPUs, summing to 9.1 min.", "r²SCAN single point with band energies (42 atoms, 3×3×3 k-mesh, bands at 1 k-point): 61 s on 4 vCPUs (Intel Xeon).", "HSE06 single point with band energies, 2 runs (42 atoms, 3×3×3 k-mesh): 39 s (bands at 1 k-point) and 60 s (bands at 4 k-points) on 32 vCPUs.", "HSE06 single point, 3 runs (84 atoms, 4 k-points, cell with vacuum): 2.1 to 3.6 min each on 16 vCPUs, summing to 8.0 min.", "Together these used 23 vCPU-hours.", "These runs were for 7 cuts of its faces together."]}}